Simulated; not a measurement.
{"formula": "ScNi9In2", "space_group": "R-3m", "property": "electric field gradients and quadrupole couplings", "method": {"name": "r²SCAN", "program": "our DFT code", "known_error": "In our tests on 74 crystals, none a known magnet or with a U, 83 quadrupole couplings lay typically 10% from the measured ones, but small ones can be far off, and in four salts with nearly degenerate d orbitals Fe's Mössbauer splittings were mostly 1.6 to 3 times too large."}, "notes": ["The gradients are for atoms at rest. Vzz is the tensor's principal value of largest size. A coupling is the size of eQVzz/h, for the isotope's tabulated quadrupole moment Q (Stone, IAEA, INDC(NDS)-0833, 2021). A site's number counts its element's sites in the structure's order.", "Spin–orbit coupling is left out, which can move the gradients at and beside In. In our tests it moved some heavy elements' by next to nothing, and Bi's in Bi₂Se₃ by over half.", "The gradients are those of the magnetic state, whose order, uneven filling of the orbitals or slight distortion can give a site a gradient or an asymmetry that the structure's symmetry forbids. Where it makes a site's atoms differ, the largest is given. An NQR line leaves out the hyperfine field of that order, which would split it."], "caution": "Some of these results are doubtful; see the notes after them.", "values": {"sites": {"Sc": {"Vzz_1e21_V_per_m2": 3.51, "asymmetry": 0.0, "isotope": "45Sc", "quadrupole_coupling_size_MHz": 18.7, "highest_NQR_line_MHz": 4.0}, "Ni1": {"Vzz_1e21_V_per_m2": -2.8, "asymmetry": 0.0, "isotope": "61Ni", "quadrupole_coupling_size_MHz": 11.0, "highest_NQR_line_MHz": 5.49}, "Ni2": {"Vzz_1e21_V_per_m2": 1.2, "asymmetry": 0.0, "isotope": "61Ni", "quadrupole_coupling_size_MHz": 4.69, "highest_NQR_line_MHz": 2.35}, "Ni3": {"Vzz_1e21_V_per_m2": -3.28, "asymmetry": 0.18, "isotope": "61Ni", "quadrupole_coupling_size_MHz": 12.9, "highest_NQR_line_MHz": 6.47}, "In": {"Vzz_1e21_V_per_m2": 2.52, "asymmetry": 0.0, "Vzz_axis": "along c", "isotope": "115In", "quadrupole_coupling_size_MHz": 47.1, "highest_NQR_line_MHz": 7.85}}}, "structure": {"cell": {"a": 4.795, "c": 23.469}, "sites": [["Sc", "3a", 0, 0, 0], ["Ni", "3b", 0, 0, 0.5], ["Ni", "6c", 0, 0, 0.3339], ["Ni", "18h", 0.1654, 0.8346, 0.2507], ["In", "6c", 0, 0, 0.139]], "relaxed_in": "r²SCAN", "starting_structure": "a calculated one from the Alexandria database"}, "ground_state": {"method": "r²SCAN", "program": "our DFT code", "energy_above_hull_meV_per_atom": 68, "magnetic_order": "ferromagnetic", "kind_of_order_is_decided_in_this_method": false}, "notes_on_the_results": {"notes": ["By Löwdin's projections, In's p orbital along the axis of Vzz holds 0.84 electrons, and the two across it 0.81 each on average. These counts move charge from anions to cations, so they compare only between sites with like neighbours, and to about 0.03 electron. In our tests an imbalance of under 0.2 electron followed the gradient poorly.", "The gradient at Ni1, Ni2 and Ni3 is less sure than the known error says. In our repeats of gradients over 0.3 × 10²¹ V/m² that passed our other checks, our DFT code's and VASP's sizes differed by over a quarter at 17 of 48 sites of Ni and 12 of 44 of Ir, against 4% of all others.", "At Sc, Ni1, Ni2 and Ni3, a coarser mesh of k-points may change the gradient by up to a quarter, or by 0.04 × 10²¹ V/m² where it is small.", "The remaining notes are on the crystal's structure and ground state.", "The magnetic order is undecided, since the lowest states are too close to rank with confidence. DFT often gives a metal weak moments that the real one lacks, so this one's may not be real."]}, "run_times": {"this_property": ["Our DFT code, r²SCAN single point with electric field gradients, 2 runs (12 atoms, spin-polarised): 28 s (784 k-points) and 36 s (1,323 k-points) on 16 vCPUs (AMD EPYC).", "Our DFT code, r²SCAN single point (12 atoms, 784 k-points, spin-polarised): 1.9 min on 16 vCPUs (Intel Xeon).", "Together these used 47 vCPU-minutes."]}}